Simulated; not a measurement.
{"formula": "RbV(HPO3)2", "space_group": "Cmc2_1", "property": "magnetic ground state among collinear orders", "method": {"name": "r²SCAN+U (U = 1 eV on V)", "program": "dft", "known_error": "On oxides and halides with a U in our tests, it told rightly whether a magnet has a net moment or is an antiferromagnet in 158 of 184, missed measured ordered moments by 0.3 μB on average, and gave an order to 10 of 11 that really have none. Its competing phases and elements may have used one too. Put on one zero, their energies agreed within 0.13 meV per atom in nine of ten, but about one magnetic run in fifty ended in another state."}, "notes": ["The moments are spins alone, and a site's is that within a sphere whose radius is about 0.4 of its atom's shortest bond.", "In our tests on oxides, the gap in r²SCAN with a U missed measured ones by 0.5 eV on average, and was about as often too wide as too narrow.", "With a U, an order of the d orbitals can distort a crystal far more than it really does."], "caution": "Some of these results are doubtful; see the notes after them.", "structure": {"cell": {"a": 5.333, "b": 9.34, "c": 12.702}, "sites": [["Rb", "4a", 0, 0.1642, 0], ["V", "4a", 0, 0.1682, 0.2944], ["H", "4a", 0, 0.1671, 0.5598], ["H", "4a", 0, 0.498, 0.7391], ["P", "4a", 0, 0.1661, 0.6702], ["P", "4a", 0, 0.4977, 0.8486], ["O", "4a", 0, 0.0095, 0.7011], ["O", "4a", 0, 0.3476, 0.3879], ["O", "8b", 0.2354, 0.4177, 0.8868], ["O", "8b", 0.2377, 0.2461, 0.7015]], "relaxed_in": "r²SCAN+U (U = 1 eV on V)", "starting_structure": "a calculated one from the Materials Cloud three-dimensional crystals database, as copied in the data set Massive Atomic Diversity"}, "values": {"magnetic_order": "ferromagnetic", "kind_of_order_is_decided_in_this_method": false, "net_moment_μB_per_formula_unit": 2.0, "magnetisation_T": 0.15, "site_moments_μB": {"V": 1.57}, "list_of_orders": [{"order": "spins opposed in all of the V–V pairs at 5.33 Å, half at 5.38 Å, half at 7.06 Å and all at 7.09 Å", "energy_meV_per_magnetic_atom": -0.6}, {"order": "spins opposed in all of the V–V pairs at 5.33 Å, half at 5.38 Å, half at 7.06 Å and half at 7.09 Å", "energy_meV_per_magnetic_atom": -0.6}, {"order": "spins opposed in all of the V–V pairs at 5.33 Å, half at 5.38 Å, half at 7.06 Å and none at 7.09 Å", "energy_meV_per_magnetic_atom": -0.6}, {"order": "spins opposed in none of the V–V pairs at 5.33 Å, none at 5.38 Å, all at 7.06 Å and all at 7.09 Å", "energy_meV_per_magnetic_atom": 0.0}, {"order": "parallel spins", "energy_meV_per_magnetic_atom": 0}]}, "ground_state": {"method": "r²SCAN+U", "program": "dft", "energy_above_hull_meV_per_atom": 0}, "notes_on_the_results": {"notes": ["By their coarse meshes of k-points, the list's energies can be several meV off.", "The lowest orders that were compared lie within 1 meV per magnetic atom of each other, so in this method the crystal would order only below about 10 K, if at all, unless other pairs of spins couple more strongly.", "The crystal's relaxation began in space group P6_3mc with 24 atoms in the primitive cell, and didn't keep that symmetry.", "The magnetic order is undecided, since the lowest states are too close to rank with confidence. One of them has opposed spins and no net moment, and the values are for another.", "No state is clearly lower than this one, of those found from ten collinear starts. The list's distances and energies, per V, are from rougher runs with fewer k-points, on the structure relaxed from parallel spins. With the two compared states relaxed and with the full k-points, the best other state lies 0.7 meV per V lower. That is so slight that parallel spins are shown by convention. The gap depends on the order: in r²SCAN+U and on the same k-points, another state, with opposed spins and no net moment, has a gap that is 0.32 eV wider. The list leaves out further states, from 0.0 up.", "The electrons with a U may settle in several states, and this is the lowest that a search found in this cell. The orbitals with a U have less symmetry than the starting structure, and the atoms were free to follow. A run that starts from free atoms' orbitals, with high parallel spins, ends instead in a metal. That lies 25 meV per atom above the lowest state that a search of the orbitals finds, with both on a starting guess that a learned potential had relaxed and DFT hadn't."]}}